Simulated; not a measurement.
{"material": "amorphous SiO₂/largely crystalline HfO₂ with an oxide layer of 50% Al and 50% Ce, at 10.9×10¹⁴ cations/cm²", "family": "thinner and thicker dipole layers between amorphous silica and largely crystalline hafnia", "design": {"dopant": "Al", "codopant": "Ce", "share": 50, "cations": 12}, "added_cations_1e14_per_cm2": {"Al": 5.44, "Ce": 5.44}, "method": "Learned potentials made this structure. NEP89 quenched the two films, and PET-MAD relaxed them, and then, with every mass set to 25 u, melted the middle of the stack at 5000 K, held it at 3200 K for 4.5 ps, cooled it to 1400 K in 9 ps and then to 100 K, and relaxed it. r²SCAN at 500 eV (PAW, Γ point, dipole correction) then relaxed it for up to 12 steps, towards 0.12 eV/Å. Atoms tagged 0 stayed where the potentials put them, and those tagged 2 moved as one body. The undoped stacks' and crystalline oxides' values were calculated beforehand in the DFT code, with the same PAW files. A threshold shift is the vacuum step of a blank, which is the same stack with a layer of HfO₂, less this stack's. The blank's layer has as many cations as this one. What HSE06 adds to the blank is taken from a blank with eight. No cell was tested for whether bonds still join the silica to the hafnia.", "check_against_measurements": "At this dose the method failed its check. With La, Al and Y, mean shifts from the blank were 0.37 V off, where predicting no shift gives 0.29, though the three came out in the measured order. From the stack with no layer, which wasn't the check's zero, they were 0.20 V off. The measured values were interpolated or scaled from other doses, and the other elements and quantities are unchecked at this one. Measured with Al alone, in other stacks: +40 mV for each 10¹⁴/cm² (Suarez-Segovia et al., IEEE Electron Device Letters), and +0.12 V for 0.56 nm of its oxide (Zheng et al., IEEE Transactions on Electron Devices, 2022). No measured shift was compared for Ce.", "limits": "There is no silicon channel, gate metal or fixed charge, and the layer was put at the interface by hand. The potentials have no explicit long-range electrostatics. PET-MAD's energies favour large dipoles more than r²SCAN's do, so it probably exaggerates differences between layers. The slab's free faces can set its gap. The melt's height is fixed by an assumed volume for each oxide, which the added thickness mostly repeats.", "note": "This is one small glass. Its step scatters from glass to glass by 0.6 to 1.2 V, depending on the layer, so only the mean of many is a prediction. A state's shares are as the DFT code divides it among the atoms, and another division would give other shares.", "zero_of_the_shifts": "The blank only adds HfO₂ to HfO₂, which should shift nothing, yet its vacuum step lies 0.41 ± 0.05 V from that of the stack with no layer, for an unknown cause. So the zero of these shifts is unsure by about that much, and those from the blank were mostly more negative than the measured ones.", "threshold_shift_of_all_cells_V": {"mean": -0.475, "standard_error": 0.065, "cells": 122, "mean_from_the_stack_with_no_layer": -0.058}, "r2SCAN": {"vacuum_step_hafnia_less_silica_eV": -2.369, "slab_gap_eV": 1.45, "highest_filled_state_shares": {"O": 0.96, "Si": 0.04, "Hf": 0.0, "Ce": 0.0, "Al": 0.0}, "lowest_empty_state_shares": {"O": 0.04, "Si": 0.0, "Hf": 0.0, "Ce": 0.96, "Al": 0.0}, "threshold_shift_V": 1.223, "largest_force_left_eV_per_angstrom": 0.46, "dopants": {"Al": {"effective_coordination_number": 4.03, "oxygen_bond_angstrom": 1.776, "share_of_its_oxygens_on_Si": 0.68, "share_of_its_oxygens_on_Hf": 0.23}, "Ce": {"effective_coordination_number": 5.3, "oxygen_bond_angstrom": 2.233, "share_of_its_oxygens_on_Si": 0.38, "share_of_its_oxygens_on_Hf": 0.59}}, "Si_O_Si_bridges": 35, "oxygens_on_one_Si": 26, "O_O_bonds": 0}, "structure_from_the_learned_potentials": {"cell_angstrom": [10.5, 10.5, 30.0], "elements": "O Si Si O O Si Si O O Si O O Si O O O O O Si O O O O O O O O O Si O O Si O O O Si Si O O O Si O O O Si O O Si O O Si Si Si O Si O O O O Si O O Si Si Si O Si Si O O O O O O Hf O Hf Hf O O O O Hf Hf O Hf O O O O O O Hf Hf O O Hf Hf O O Hf O O Hf Hf O O O O Hf Hf O O Hf O O Hf O O O O O Hf O O Hf O Hf O Hf O O O O Hf O O O Hf O O O O Hf O O O Ce Ce O O O O O O Al O O O Al O Ce O Al O Ce Al O Al O O Ce O Al O Ce O", "tags": "011101000001011010001111010101010000000011110111101000111001010111011001112211222121221112221211221122122221111211211122121212111222221211221121111111111111111111111111111111111", "positions_angstrom": [[0.079, 10.281, 7.565], [0.89, 5.314, 13.973], [8.639, 5.198, 10.599], [1.141, 3.8, 9.793], [1.404, 2.57, 7.362], [6.812, 3.644, 8.951], [5.028, 10.358, 6.93], [2.867, 2.865, 5.252], [10.083, 4.404, 7.585], [9.795, 4.608, 5.974], [2.537, 8.238, 8.334], [5.718, 9.847, 14.341], [1.362, 2.436, 5.74], [9.789, 4.503, 11.491], [9.303, 1.629, 15.214], [9.0, 10.304, 5.406], [9.165, 6.461, 9.72], [5.268, 10.115, 8.509], [1.043, 3.939, 8.161], [8.203, 4.44, 5.623], [9.007, 9.041, 9.13], [7.563, 5.646, 11.672], [1.635, 0.066, 10.67], [6.399, 9.558, 10.925], [4.459, 1.349, 6.626], [5.932, 2.499, 15.252], [0.972, 0.906, 5.35], [6.062, 5.087, 9.194], [0.024, 10.211, 5.928], [8.683, 9.49, 14.899], [4.045, 9.175, 6.397], [5.804, 2.218, 11.376], [6.815, 3.069, 7.406], [0.403, 8.743, 5.407], [2.076, 5.134, 7.767], [9.358, 0.05, 8.618], [3.682, 5.298, 7.989], [0.218, 3.483, 5.213], [10.279, 6.094, 5.524], [7.656, 1.917, 5.287], [5.14, 6.167, 10.051], [6.992, 7.803, 13.496], [2.796, 0.132, 13.219], [4.401, 1.443, 11.361], [0.621, 7.326, 6.147], [3.699, 5.592, 9.569], [5.023, 6.294, 11.629], [6.395, 4.069, 15.149], [9.758, 10.408, 12.118], [2.228, 7.192, 5.936], [5.739, 8.198, 14.457], [4.264, 2.882, 6.098], [7.805, 0.562, 6.152], [8.265, 0.832, 7.697], [0.185, 0.79, 11.153], [6.198, 2.423, 9.803], [8.268, 4.003, 9.542], [6.435, 10.212, 6.147], [4.238, 3.925, 7.355], [8.969, 0.231, 15.909], [4.31, 6.599, 7.235], [0.681, 8.061, 10.254], [3.308, 7.849, 6.945], [0.704, 3.796, 11.377], [5.28, 9.167, 9.845], [9.844, 1.039, 9.781], [7.058, 3.302, 5.835], [10.024, 7.711, 9.192], [10.145, 10.233, 16.957], [5.545, 3.432, 5.218], [0.199, 7.421, 7.731], [0.673, 2.211, 11.784], [9.762, 7.253, 21.131], [5.983, 4.415, 16.746], [4.225, 3.782, 23.261], [0.343, 3.785, 24.735], [5.957, 9.028, 20.66], [3.311, 7.285, 19.352], [5.64, 5.537, 22.778], [3.111, 5.532, 22.973], [2.785, 0.281, 24.784], [7.222, 5.474, 19.054], [6.889, 2.031, 24.361], [0.681, 5.567, 20.733], [8.362, 5.532, 22.973], [6.89, 9.031, 24.362], [4.747, 2.319, 18.918], [9.78, 3.832, 21.084], [9.464, 3.818, 17.292], [8.034, 7.28, 24.785], [5.594, 3.785, 24.733], [5.638, 2.035, 22.776], [5.922, 6.246, 17.424], [1.64, 9.03, 24.363], [7.058, 7.239, 20.873], [1.782, 0.164, 20.759], [1.639, 5.531, 24.364], [4.226, 7.282, 23.262], [7.124, 3.76, 20.874], [7.999, 4.263, 15.005], [1.639, 2.031, 24.361], [0.344, 0.285, 24.735], [4.467, 0.591, 16.968], [9.477, 3.782, 23.261], [9.476, 7.284, 23.262], [0.343, 7.286, 24.738], [0.389, 2.036, 22.778], [7.012, 0.366, 20.694], [9.788, 0.198, 21.09], [8.496, 7.23, 19.345], [3.191, 3.804, 19.292], [3.112, 9.031, 22.973], [7.238, 2.273, 18.799], [8.666, 3.802, 19.281], [8.035, 0.281, 24.784], [4.523, 3.795, 21.077], [5.945, 2.132, 20.633], [2.052, 5.63, 19.129], [2.784, 7.279, 24.786], [3.111, 2.034, 22.972], [9.893, 5.568, 19.155], [8.361, 9.033, 22.973], [5.997, 1.847, 17.13], [2.785, 3.781, 24.787], [1.917, 8.858, 18.716], [9.475, 0.283, 23.26], [4.603, 8.906, 19.154], [5.95, 5.479, 20.728], [5.745, 5.185, 14.218], [4.225, 0.283, 23.26], [5.593, 0.286, 24.734], [0.39, 5.536, 22.779], [8.362, 2.033, 22.971], [5.593, 7.285, 24.737], [0.641, 8.976, 20.664], [0.39, 9.035, 22.777], [4.508, 7.249, 21.101], [3.752, 9.316, 10.587], [6.89, 5.531, 24.363], [5.64, 9.035, 22.778], [2.514, 3.918, 17.372], [1.797, 3.795, 20.824], [8.035, 3.781, 24.786], [0.709, 1.983, 20.684], [4.68, 5.598, 19.104], [5.466, 7.632, 9.418], [4.112, 7.968, 14.432], [8.582, 0.226, 19.084], [0.912, 5.131, 17.122], [0.317, 4.141, 14.996], [2.033, 5.994, 14.962], [7.303, 8.916, 19.072], [6.199, 7.526, 15.861], [9.835, 2.058, 19.238], [7.61, 0.55, 16.875], [3.208, 0.285, 11.532], [6.969, 1.349, 12.18], [7.997, 6.904, 17.304], [5.705, 3.596, 12.126], [6.078, 5.23, 12.482], [4.537, 0.356, 21.026], [7.667, 9.982, 12.582], [0.143, 7.224, 16.749], [2.988, 7.318, 15.637], [2.151, 8.9, 16.011], [3.646, 10.327, 14.968], [0.757, 8.824, 17.245], [1.846, 7.348, 20.87], [9.357, 3.318, 15.57], [9.907, 8.772, 19.054], [3.827, 6.915, 17.173], [8.658, 7.176, 15.219], [2.119, 2.03, 19.126], [2.114, 8.904, 9.841], [1.479, 4.63, 12.597], [3.334, 0.281, 19.112], [10.155, 6.403, 13.909]]}, "structure_after_r2SCAN": {"cell_angstrom": [10.5, 10.5, 30.0], "elements": "O Si Si O O Si Si O O Si O O Si O O O O O Si O O O O O O O O O Si O O Si O O O Si Si O O O Si O O O Si O O Si O O Si Si Si O Si O O O O Si O O Si Si Si O Si Si O O O O O O Hf O Hf Hf O O O O Hf Hf O Hf O O O O O O Hf Hf O O Hf Hf O O Hf O O Hf Hf O O O O Hf Hf O O Hf O O Hf O O O O O Hf O O Hf O Hf O Hf O O O O Hf O O O Hf O O O O Hf O O O Ce Ce O O O O O O Al O O O Al O Ce O Al O Ce Al O Al O O Ce O Al O Ce O", "tags": "011101000001011010001111010101010000000011110111101000111001010111011001112211222121221112221211221122122221111211211122121212111222221211221121111111111111111111111111111111111", "positions_angstrom": [[0.079, 10.281, 7.565], [1.434, 5.123, 13.656], [8.833, 5.125, 10.604], [1.324, 3.601, 9.701], [1.404, 2.57, 7.362], [6.876, 3.665, 8.949], [5.028, 10.358, 6.93], [2.867, 2.865, 5.252], [10.083, 4.404, 7.585], [9.795, 4.608, 5.974], [2.537, 8.238, 8.334], [6.134, 9.736, 14.107], [1.362, 2.436, 5.74], [10.117, 4.529, 11.357], [10.048, 1.169, 14.789], [9.0, 10.304, 5.406], [9.188, 6.456, 9.737], [5.268, 10.115, 8.509], [1.043, 3.939, 8.161], [8.203, 4.44, 5.623], [9.007, 9.044, 9.158], [7.91, 5.477, 11.86], [1.753, 0.116, 10.558], [6.427, 9.545, 10.86], [4.459, 1.349, 6.626], [6.298, 2.025, 14.8], [0.972, 0.906, 5.35], [6.253, 5.165, 9.14], [0.024, 10.211, 5.928], [9.14, 9.08, 14.457], [4.045, 9.175, 6.397], [5.956, 2.233, 11.479], [6.815, 3.069, 7.406], [0.403, 8.743, 5.407], [2.076, 5.134, 7.767], [9.358, 0.05, 8.618], [3.682, 5.298, 7.989], [0.218, 3.483, 5.213], [10.279, 6.094, 5.524], [7.656, 1.917, 5.287], [5.251, 6.111, 10.027], [7.191, 7.602, 13.218], [2.837, -0.081, 13.118], [4.555, 1.43, 11.597], [0.621, 7.326, 6.147], [3.812, 5.51, 9.579], [5.273, 6.126, 11.615], [6.949, 3.52, 14.767], [9.958, 10.324, 12.042], [2.228, 7.192, 5.936], [6.129, 8.111, 14.335], [4.264, 2.882, 6.098], [7.805, 0.562, 6.152], [8.265, 0.832, 7.697], [0.301, 0.774, 11.083], [6.098, 2.613, 9.901], [8.339, 3.914, 9.62], [6.435, 10.212, 6.147], [4.238, 3.925, 7.355], [9.559, -0.202, 15.447], [4.31, 6.599, 7.235], [0.697, 8.104, 10.247], [3.308, 7.849, 6.945], [0.95, 3.694, 11.254], [5.299, 9.139, 9.808], [9.872, 1.04, 9.775], [7.058, 3.302, 5.835], [10.043, 7.717, 9.188], [10.65, 9.718, 16.531], [5.545, 3.432, 5.218], [0.199, 7.421, 7.731], [0.778, 2.162, 11.774], [10.454, 6.751, 20.62], [6.784, 3.666, 16.46], [4.951, 3.263, 22.776], [1.07, 3.266, 24.251], [6.688, 8.498, 20.172], [4.007, 6.768, 18.886], [6.367, 5.018, 22.293], [3.837, 5.012, 22.488], [3.511, -0.239, 24.299], [7.92, 5.034, 18.518], [7.615, 1.512, 23.877], [1.379, 5.048, 20.253], [9.088, 5.013, 22.488], [7.616, 8.511, 23.877], [5.44, 1.797, 18.501], [10.481, 3.31, 20.597], [10.052, 3.32, 16.796], [8.76, 6.761, 24.3], [6.32, 3.266, 24.248], [6.364, 1.516, 22.291], [6.526, 5.676, 16.792], [2.366, 8.51, 23.878], [7.794, 6.722, 20.4], [2.481, -0.32, 20.356], [2.366, 5.012, 23.879], [4.953, 6.763, 22.778], [7.828, 3.283, 20.368], [8.504, 3.576, 14.398], [2.366, 1.512, 23.876], [1.07, -0.235, 24.25], [5.041, 0.172, 16.594], [10.203, 3.263, 22.776], [10.202, 6.764, 22.777], [1.069, 6.767, 24.253], [1.115, 1.516, 22.293], [7.712, -0.169, 20.205], [10.477, -0.326, 20.588], [9.186, 6.696, 18.849], [3.895, 3.28, 18.834], [3.838, 8.512, 22.488], [7.929, 1.734, 18.376], [9.344, 3.288, 18.78], [8.761, -0.239, 24.299], [5.236, 3.305, 20.591], [6.67, 1.624, 20.177], [2.772, 5.084, 18.693], [3.511, 6.759, 24.301], [3.837, 1.514, 22.487], [10.585, 5.037, 18.67], [9.088, 8.513, 22.488], [6.606, 1.449, 16.716], [3.512, 3.262, 24.302], [2.632, 8.415, 18.389], [10.202, -0.237, 22.775], [5.31, 8.399, 18.707], [6.65, 4.989, 20.212], [6.43, 5.084, 14.434], [4.951, -0.237, 22.776], [6.319, -0.233, 24.249], [1.117, 5.017, 22.294], [9.088, 1.514, 22.487], [6.319, 6.766, 24.252], [1.354, 8.468, 20.205], [1.116, 8.516, 22.292], [5.23, 6.698, 20.61], [3.799, 9.312, 10.56], [7.616, 5.012, 23.878], [6.366, 8.516, 22.294], [3.248, 3.387, 16.888], [2.499, 3.274, 20.368], [8.762, 3.262, 24.301], [1.4, 1.483, 20.203], [5.4, 5.094, 18.552], [5.475, 7.601, 9.428], [4.536, 7.828, 14.244], [9.267, -0.268, 18.591], [1.607, 4.631, 16.695], [0.827, 3.87, 14.552], [2.658, 5.683, 14.576], [8.034, 8.374, 18.567], [6.706, 7.5, 15.713], [10.534, 1.558, 18.738], [8.219, 0.188, 16.382], [3.313, 0.291, 11.482], [7.23, 1.335, 11.969], [8.645, 6.284, 16.58], [5.984, 3.506, 12.464], [6.356, 5.205, 12.565], [5.257, -0.159, 20.582], [7.862, 9.92, 12.366], [1.208, 6.706, 16.546], [3.41, 7.075, 15.397], [2.689, 8.704, 15.792], [3.995, 10.213, 14.705], [1.334, 8.402, 17.02], [2.545, 6.822, 20.419], [9.941, 2.879, 15.081], [10.646, 8.25, 18.539], [4.396, 6.461, 16.752], [8.925, 6.801, 14.532], [2.804, 1.52, 18.664], [2.143, 8.924, 9.82], [1.961, 4.482, 12.257], [4.03, -0.243, 18.72], [10.752, 6.244, 13.597]]}, "run_times": ["melt and quench of 2 cells with the learned potential PET-MAD, 64 runs (177 atoms): 2,208 to 4,843 s each on 4 vCPUs (AMD EPYC, Intel Xeon).", "r²SCAN relaxation, 127 runs (177 atoms): 506 to 12,526 s each on 16 vCPUs (AMD EPYC, Intel Xeon).", "HSE06 single point, 4 runs (177 atoms): 598 to 713 s each on 16 vCPUs (AMD EPYC).", "r²SCAN relaxation, with no result as it passed its time limit: 21,604 s on 16 vCPUs (AMD EPYC)."]}